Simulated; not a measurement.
{"formula": "Sb3Te2S", "space_group": "P-3m1", "property": "phonon-limited electrical resistivity", "method": {"name": "An attempt at harmonic phonons and their coupling to the electrons by linear response in r²SCAN, without spin–orbit coupling", "program": "dft", "known_error": "In our tests it gave 0.35 to 1.6 times the measured resistivities of 37 compounds, and typically 0.85 times."}, "notes": ["The run wasn't on the structure given, but on the one to which it relaxes again in r²SCAN without dispersion forces.", "The remaining notes are on the crystal's structure and ground state.", "The ground state's two gaps alone don't show whether spin–orbit coupling has inverted the bands."], "caution": "Some of these results are doubtful; see the notes after them.", "structure": {"cell": {"a": 4.177, "c": 24.051}, "sites": [["Sb", "2c", 0, 0, 0.1378], ["Sb", "2d", "1/3", "2/3", 0.2746], ["Sb", "2d", "1/3", "2/3", 0.5328], ["Te", "2c", 0, 0, 0.347], ["Te", "2d", "1/3", "2/3", 0.0657], ["S", "2d", "1/3", "2/3", 0.7936]], "relaxed_in": "r²SCAN+rVV10", "starting_structure": "a calculated one, made by putting other elements into a structure from the Materials Project or the Crystallography Open Database and relaxing it with the learned potential PET-OMat"}, "values": {"resistivity_300K_microohm_cm": null}, "ground_state": {"method": "r²SCAN+rVV10", "program": "dft", "energy_above_hull_meV_per_atom": 10, "magnetic_order": "none"}, "notes_on_the_results": {"notes": ["With spin–orbit coupling the ground state has a gap, so the real crystal may be no metal, though it's calculated as one here.", "No value is given. On its mesh of k-points, and without spin–orbit coupling, r²SCAN gives it a gap of about 0.6 eV, so the linear response wasn't started. The crystal may be a semiconductor, or a semimetal whose small pockets that mesh misses.", "The remaining notes are on the crystal's structure and ground state.", "The ground state's bands, in r²SCAN+rVV10, touch or overlap only slightly, and that functional can close a real gap."]}, "run_times": {"this_property": ["r²SCAN single point (12 atoms, 36 k-points): 9 s on 4 vCPUs (Intel Xeon).", "r²SCAN relaxation, 3 runs (12 atoms): from 6 s (144 k-points, 2 steps) to 20 s (98 k-points, 8 steps) on 16 vCPUs (Intel Xeon), summing to 40 s.", "Together these used 11 vCPU-minutes."]}}